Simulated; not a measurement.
{"material": "CoSi₂ on AlGaN₂(10-10)", "family": "contacts to nitride semiconductors", "design": {"semiconductor": "AlGaN2", "face": "(10-10)", "contact": "CoSi2"}, "name": "CoSi₂ on AlGaN₂(10-10)", "semiconductor": "AlGaN2", "semiconductor_face": "(10-10)", "contact": "CoSi2", "contact_structure": "fluorite type", "contact_space_group": "Fm-3m", "spin": "none, so any magnetic order is left out", "terminating_element": null, "segregated_element": null, "method": "Periodic cells of alternating semiconductor and contact, each with two interfaces and its own orientation of the contact, which takes the strain. The learned potential PET-MAD chose each cell's endings and arrangement. Our DFT code then relaxed all but the semiconductor's middle in r²SCAN (PAW, 480 eV). A barrier joins r²SCAN's Fermi level to the bulk's HSE06 band edges through the electrostatic potential in that middle, with spin–orbit coupling in the valence edge. It is the named face's, and the interface energy is the mean of that face's and the opposite one's. The interface energy is against the bulk semiconductor and the strained contact, whose strain energy is the learned potential's, at the chemical potentials given, which are in the middle of any range that is left free, and against the pure element for any added atoms. That with no reservoir has each cell at the potentials that favour it least, of those that the two crystals allow with the difference between the two mixed elements held as given. A relaxation has settled once its forces are under 0.12 eV/Å and the next step promises under 0.03 eV, or once they are under 0.35 eV/Å and two steps have gained under 0.03 eV.", "check_against_measurements": {"summary": "This method failed its comparison with measurements on such contacts. Against published electron barriers of 13 contacts on GaN and AlN, it was 1.16 eV off (root mean square), though studies of n-type and p-type layers differ by more than that among themselves. Within one study, the difference between two contacts was 1.00 eV off, which is worse than the 0.42 eV of predicting none. AlGaN₂, BN, most compounds and interface energies are unchecked. That comparison came before the search was made to favour stoichiometric faces, and a rerun of most of its cases was still worse than predicting none. The calculated gaps of GaN and AlN are 3.15 and 5.61 eV, against a measured 3.43 (Liu et al., MRS Proceedings) and 6.02 (Physical Review B 82, 075208, 2010). So these values are this method's, and aren't known to be a real contact's.", "properties": {}}, "notes": ["this face is nonpolar, but the ordered crystal's two sides differ, so the barrier is one side's, and is rough, as the potential's slope in the semiconductor's middle is followed in a straight line to the face", "every interface is clean and at 0 K; the search lets the outer 3 to 4 Å of each crystal mix, which for a reactive metal can take up most or all of the contact, as that may be only 11 Å thick", "the search is short and can miss the lowest arrangement, and the barriers have no image lowering or band bending", "the k-mesh is shifted to leave out the zone's centre, so states at a band's very edge aren't sampled; a negative barrier means that the Fermi level lies in the band, and its size is rough", "VASP supplied the band edges' small steps from the k-mesh to the true extrema, and the spin–orbit shift", "the two mixed elements' chemical potentials differ as the energies of formation of AlN and GaN do, or as nearly as the contact allows", "in choosing the cells, any more or less N than a stoichiometric face has was priced at whichever end of the semiconductor's range of chemical potentials favours it least", "AlGaN₂ is an ordered crystal, which stands for the alloy with equal parts"], "electron_barrier_eV": 1.36, "hole_barrier_eV": 2.82, "hse06_band_gap_eV": 4.18, "interface_energy_J_per_m2": 2.07, "interface_energy_with_no_reservoir_J_per_m2": 2.2, "values_are": "means over the cells", "cells_without_a_result": 0, "barrier_standard_error_eV": 0.19, "barrier_standard_error_is": "from the 0.27 eV by which such a contact's cells usually scatter", "chemical_potentials_against_the_elements_eV": {"Al": -2.6, "Ga": -0.65, "N": -0.65, "Co": -0.62, "Si": -0.31}, "cells": [{"contact_face": "(311)", "contact_strains_percent": [-3.4, -5.6], "area_angstrom2": 64.1, "formula": "Al32Co23Ga36N68Si43", "electron_barrier_eV": 1.4, "hole_barrier_eV": 2.79, "interface_energy_J_per_m2": 2.02, "rough_electron_barrier_at_the_opposite_face_eV": 1.36, "k_mesh": [4, 4, 1], "largest_force_eV_per_angstrom": 0.116, "relaxation_settled": true, "thickest_mixed_layer_angstrom": 0.0, "contact_atoms": 66, "contact_atoms_over_3.6_angstrom_from_the_semiconductors": 39, "structure_from_the_learned_potential": {"lattice_angstrom": [[-6.291, 0.0, 0.0], [-3.145, -10.195, 0.0], [-2.227, -3.962, 36.168]], "species": ["Si", "Si", "Si", "Co", "Co", "Co", "Si", "Si", "Si", "Si", "Si", "Co", "Co", "Co", "Co", "Si", "Si", "Si", "N", "Ga", "Ga", "Ga", "N", "Ga", "N", "N", "N", "Al", "N", "N", "Al", "Al", "Al", "N", "N", "N", "N", "Ga", "N", "Ga", "Ga", "Ga", "Al", "N", "Al", "N", "Al", "N", "Al", "N", "Ga", "N", "Ga", "N", "Ga", "N", "Ga", "N", "Al", "N", "Al", "N", "Al", "N", "Al", "N", "Ga", "N", "Ga", "N", "Ga", "N", "Ga", "N", "Al", "N", "Al", "N", "Al", "N", "Al", "N", "Ga", "N", "Ga", "N", "Ga", "N", "Ga", "N", "Al", "N", "Al", "N", "Al", "N", "Al", "N", "Ga", "N", "Ga", "N", "Ga", "N", "Ga", "N", "Al", "N", "Al", "N", "Al", "N", "Al", "N", "Ga", "N", "Ga", "N", "Ga", "N", "Ga", "N", "Al", "Al", "Al", "Al", "N", "N", "N", "N", "N", "Ga", "N", "Ga", "N", "N", "Ga", "Ga", "Al", "Al", "N", "N", "Al", "Al", "N", "N", "N", "Ga", "N", "N", "N", "Ga", "Ga", "Ga", "Si", "Si", "Si", "Co", "Si", "Co", "Si", "Si", "Co", "Co", "Si", "Si", "Co", "Si", "Si", "Co", "Si", "Co", "Si", "Si", "Si", "Si", "Si", "Si", "Co", "Co", "Co", "Si", "Si", "Si", "Si", "Si", "Si", "Co", "Co", "Co", "Si", "Si", "Si", "Si", "Si", "Si", "Co", "Co", "Co", "Si", "Si", "Si"], "cartesian_positions_angstrom": [[-2.754, -6.918, -14.327], [-4.653, -0.122, -13.941], [-3.89, -3.398, -14.231], [-1.729, -2.853, -13.745], [-7.058, -6.237, -13.57], [-5.676, -9.73, -13.484], [-5.919, -2.19, -13.431], [-4.817, -5.573, -13.355], [-3.468, -9.03, -13.205], [-5.726, -7.683, -12.528], [-6.93, -4.384, -12.257], [-3.116, -1.628, -12.173], [-3.376, -6.986, -12.207], [-4.806, -3.663, -12.198], [-5.384, -0.585, -11.932], [-1.201, -0.553, -11.757], [-6.433, -9.8, -11.236], [-3.195, -5.053, -11.228], [-1.596, -4.479, -10.594], [-8.125, -7.642, -10.6], [-1.87, -2.547, -10.438], [-4.583, -2.287, -10.363], [-7.874, -9.572, -10.355], [-4.568, -7.734, -10.377], [-4.911, -9.684, -10.315], [-4.447, -4.315, -10.305], [-7.854, -6.983, -8.756], [-7.814, -5.099, -8.69], [-1.585, -1.935, -8.635], [-4.724, -6.973, -8.65], [-4.692, -5.071, -8.629], [-7.886, -10.145, -8.56], [-1.604, -0.042, -8.539], [-4.717, -1.834, -8.547], [-6.276, -4.526, -7.757], [-3.097, -4.54, -7.73], [-3.177, -9.597, -7.707], [-6.306, -7.644, -7.748], [-6.306, -9.601, -7.679], [-6.294, -2.572, -7.716], [-3.132, -7.63, -7.727], [-3.15, -2.585, -7.671], [-3.134, -5.095, -5.893], [-3.141, -6.985, -5.923], [-6.292, -5.09, -5.902], [-6.296, -6.981, -5.934], [-3.148, -10.184, -5.882], [-6.296, -1.888, -5.919], [-6.294, -10.181, -5.872], [-3.143, -1.882, -5.896], [-4.718, -7.645, -4.994], [-4.718, -9.611, -4.994], [-7.864, -7.645, -4.994], [-7.864, -9.611, -4.994], [-1.573, -2.548, -4.994], [-1.573, -4.514, -4.994], [-4.718, -2.548, -4.994], [-4.718, -4.514, -4.994], [-1.573, -5.086, -3.178], [-7.864, -6.978, -3.178], [-4.718, -5.086, -3.178], [-4.718, -6.978, -3.178], [-7.864, -10.184, -3.178], [-4.718, -1.881, -3.178], [-4.718, -10.184, -3.178], [-1.573, -1.881, -3.178], [-3.145, -7.645, -2.27], [-3.145, -9.611, -2.27], [-6.291, -7.645, -2.27], [-6.291, -9.611, -2.27], [-6.291, -2.548, -2.27], [-6.291, -4.514, -2.27], [-3.145, -2.548, -2.27], [-3.145, -4.514, -2.27], [-6.291, -5.086, -0.454], [-6.291, -6.978, -0.454], [-3.145, -5.086, -0.454], [-3.145, -6.978, -0.454], [-6.291, -10.184, -0.454], [-3.145, -1.881, -0.454], [-3.145, -10.184, -0.454], [-6.291, -1.881, -0.454], [-7.864, -7.645, 0.454], [-7.864, -9.611, 0.454], [-4.718, -7.645, 0.454], [-4.718, -9.611, 0.454], [-4.718, -2.548, 0.454], [-4.718, -4.514, 0.454], [-1.573, -2.548, 0.454], [-1.573, -4.514, 0.454], [-4.718, -5.086, 2.27], [-4.718, -6.978, 2.27], [-1.573, -5.086, 2.27], [-7.864, -6.978, 2.27], [-4.718, -10.184, 2.27], [-1.573, -1.881, 2.27], [-7.864, -10.184, 2.27], [-4.718, -1.881, 2.27], [-6.291, -7.645, 3.178], [-6.291, -9.611, 3.178], [-3.145, -7.645, 3.178], [-3.145, -9.611, 3.178], [-3.145, -2.548, 3.178], [-3.145, -4.514, 3.178], [-6.291, -2.548, 3.178], [-6.291, -4.514, 3.178], [-3.145, -5.086, 4.994], [-3.145, -6.978, 4.994], [-6.291, -5.086, 4.994], [-6.291, -6.978, 4.994], [-3.145, -10.184, 4.994], [-6.291, -1.881, 4.994], [-6.291, -10.184, 4.994], [-3.145, -1.881, 4.994], [-4.718, -7.64, 5.9], [-4.717, -9.604, 5.9], [-7.864, -7.636, 5.907], [-7.865, -9.602, 5.896], [-1.573, -2.55, 5.886], [-1.576, -4.515, 5.914], [-4.716, -2.55, 5.884], [-4.718, -4.512, 5.908], [-4.72, 0.019, 7.686], [-1.563, 0.016, 7.695], [-4.718, -5.091, 7.714], [-7.873, -5.093, 7.724], [-4.708, -1.879, 7.707], [-1.569, -1.881, 7.71], [-4.722, -6.98, 7.738], [-7.865, -6.982, 7.757], [-6.292, -9.594, 8.588], [-6.283, -2.567, 8.576], [-3.138, -9.59, 8.615], [-3.138, -2.572, 8.586], [-6.295, -4.53, 8.622], [-3.156, -4.53, 8.656], [-6.284, -7.632, 8.655], [-3.156, -7.626, 8.655], [-3.152, 0.009, 10.338], [-6.267, 0.01, 10.388], [-6.258, -1.847, 10.374], [-3.125, -1.862, 10.41], [-6.263, -5.102, 10.432], [-3.208, -5.078, 10.498], [-3.193, -6.98, 10.517], [-6.264, -7.005, 10.538], [-4.712, -9.695, 11.27], [-4.704, -2.532, 11.247], [-1.572, -4.483, 11.275], [-7.855, -9.584, 11.308], [-4.775, -4.435, 11.315], [-1.518, -2.452, 11.327], [-7.896, -7.557, 11.435], [-4.714, -7.687, 11.529], [-1.937, -0.236, 12.861], [-7.432, -9.926, 12.996], [-7.5, -4.42, 13.001], [-5.136, -3.683, 13.273], [-3.095, -2.977, 13.745], [-1.093, -2.125, 13.756], [-7.748, -7.296, 13.883], [-3.713, -8.124, 13.93], [-5.853, -8.72, 14.146], [-6.199, -5.758, 14.213], [-5.252, -1.486, 14.252], [-3.996, -5.147, 14.539], [-8.368, -9.35, 15.024], [-1.007, -0.189, 15.217], [-6.345, -3.754, 15.273], [-2.973, -6.79, 15.662], [-5.174, -7.153, 15.621], [-4.247, -3.03, 15.65], [-7.239, -5.944, 16.21], [-6.299, -9.32, 16.244], [-2.049, -2.441, 15.927], [-4.088, -1.291, 17.081], [-3.133, -4.697, 16.888], [-8.269, -8.148, 17.135], [-1.907, -0.67, 17.315], [-7.338, -3.978, 17.247], [-6.183, -7.481, 17.549], [-5.185, -3.441, 17.7], [-4.036, -6.862, 17.866], [-6.119, -0.089, 17.961], [-5.098, -9.024, 18.734], [-0.864, -2.231, 18.693], [-6.23, -5.532, 18.604], [-2.973, -8.393, 19.15], [-5.011, -1.684, 19.198], [-4.124, -4.922, 19.027], [-2.882, -1.036, 19.504], [-2.016, -4.353, 19.253], [-7.162, -7.692, 19.57], [-2.992, -6.473, 20.382], [-8.245, -9.938, 20.476], [-3.881, -3.165, 20.546], [-7.187, -5.664, 20.668], [-6.12, -9.312, 20.728], [-1.701, -2.713, 20.776], [-3.992, -8.651, 21.202], [-5.92, -1.944, 21.341], [-4.998, -5.258, 21.161]]}, "structure_relaxed_in_r2scan": {"lattice_angstrom": [[-6.291, 0.0, 0.0], [-3.145, -10.195, 0.0], [-2.249, -3.968, 36.18]], "species": ["Si", "Si", "Si", "Co", "Co", "Co", "Si", "Si", "Si", "Si", "Si", "Co", "Co", "Co", "Co", "Si", "Si", "Si", "N", "Ga", "Ga", "Ga", "N", "Ga", "N", "N", "N", "Al", "N", "N", "Al", "Al", "Al", "N", "N", "N", "N", "Ga", "N", "Ga", "Ga", "Ga", "Al", "N", "Al", "N", "Al", "N", "Al", "N", "Ga", "N", "Ga", "N", "Ga", "N", "Ga", "N", "Al", "N", "Al", "N", "Al", "N", "Al", "N", "Ga", "N", "Ga", "N", "Ga", "N", "Ga", "N", "Al", "N", "Al", "N", "Al", "N", "Al", "N", "Ga", "N", "Ga", "N", "Ga", "N", "Ga", "N", "Al", "N", "Al", "N", "Al", "N", "Al", "N", "Ga", "N", "Ga", "N", "Ga", "N", "Ga", "N", "Al", "N", "Al", "N", "Al", "N", "Al", "N", "Ga", "N", "Ga", "N", "Ga", "N", "Ga", "N", "Al", "Al", "Al", "Al", "N", "N", "N", "N", "N", "Ga", "N", "Ga", "N", "N", "Ga", "Ga", "Al", "Al", "N", "N", "Al", "Al", "N", "N", "N", "Ga", "N", "N", "N", "Ga", "Ga", "Ga", "Si", "Si", "Si", "Co", "Si", "Co", "Si", "Si", "Co", "Co", "Si", "Si", "Co", "Si", "Si", "Co", "Si", "Co", "Si", "Si", "Si", "Si", "Si", "Si", "Co", "Co", "Co", "Si", "Si", "Si", "Si", "Si", "Si", "Co", "Co", "Co", "Si", "Si", "Si", "Si", "Si", "Si", "Co", "Co", "Co", "Si", "Si", "Si"], "cartesian_positions_angstrom": [[-2.789, -6.926, -14.331], [-4.693, -0.11, -13.952], [-3.947, -3.378, -14.267], [-1.793, -2.83, -13.73], [-7.078, -6.238, -13.586], [-5.725, -9.724, -13.498], [-5.961, -2.185, -13.438], [-4.837, -5.569, -13.355], [-3.513, -9.022, -13.189], [-5.774, -7.68, -12.505], [-6.945, -4.377, -12.298], [-3.104, -1.625, -12.134], [-3.422, -6.983, -12.226], [-4.813, -3.628, -12.222], [-5.38, -0.593, -11.93], [-1.202, -0.548, -11.748], [-6.434, -9.78, -11.23], [-3.19, -5.022, -11.293], [-1.573, -4.458, -10.609], [-8.132, -7.634, -10.639], [-1.83, -2.517, -10.43], [-4.568, -2.304, -10.364], [-7.878, -9.558, -10.342], [-4.563, -7.722, -10.388], [-4.907, -9.678, -10.308], [-4.425, -4.316, -10.31], [-7.859, -6.979, -8.746], [-7.815, -5.096, -8.709], [-1.582, -1.922, -8.601], [-4.725, -6.97, -8.642], [-4.688, -5.07, -8.645], [-7.887, -10.146, -8.564], [-1.603, -0.033, -8.541], [-4.714, -1.831, -8.536], [-6.273, -4.52, -7.752], [-3.095, -4.533, -7.724], [-3.175, -9.59, -7.695], [-6.31, -7.639, -7.76], [-6.306, -9.594, -7.67], [-6.29, -2.568, -7.717], [-3.13, -7.624, -7.739], [-3.149, -2.581, -7.674], [-3.134, -5.095, -5.905], [-3.141, -6.986, -5.916], [-6.292, -5.092, -5.914], [-6.296, -6.983, -5.926], [-3.148, -10.184, -5.889], [-6.294, -1.888, -5.905], [-6.295, -10.18, -5.88], [-3.143, -1.882, -5.885], [-4.718, -7.645, -4.994], [-4.718, -9.611, -4.994], [-7.864, -7.645, -4.994], [-7.864, -9.611, -4.994], [-1.573, -2.548, -4.994], [-1.573, -4.514, -4.994], [-4.718, -2.548, -4.994], [-4.718, -4.514, -4.994], [-1.573, -5.086, -3.178], [-7.864, -6.978, -3.178], [-4.718, -5.086, -3.178], [-4.718, -6.978, -3.178], [-7.864, -10.184, -3.178], [-4.718, -1.881, -3.178], [-4.718, -10.184, -3.178], [-1.573, -1.881, -3.178], [-3.145, -7.645, -2.27], [-3.145, -9.611, -2.27], [-6.291, -7.645, -2.27], [-6.291, -9.611, -2.27], [-6.291, -2.548, -2.27], [-6.291, -4.514, -2.27], [-3.145, -2.548, -2.27], [-3.145, -4.514, -2.27], [-6.291, -5.086, -0.454], [-6.291, -6.978, -0.454], [-3.145, -5.086, -0.454], [-3.145, -6.978, -0.454], [-6.291, -10.184, -0.454], [-3.145, -1.881, -0.454], [-3.145, -10.184, -0.454], [-6.291, -1.881, -0.454], [-7.864, -7.645, 0.454], [-7.864, -9.611, 0.454], [-4.718, -7.645, 0.454], [-4.718, -9.611, 0.454], [-4.718, -2.548, 0.454], [-4.718, -4.514, 0.454], [-1.573, -2.548, 0.454], [-1.573, -4.514, 0.454], [-4.718, -5.086, 2.27], [-4.718, -6.978, 2.27], [-1.573, -5.086, 2.27], [-7.864, -6.978, 2.27], [-4.718, -10.184, 2.27], [-1.573, -1.881, 2.27], [-7.864, -10.184, 2.27], [-4.718, -1.881, 2.27], [-6.291, -7.645, 3.178], [-6.291, -9.611, 3.178], [-3.145, -7.645, 3.178], [-3.145, -9.611, 3.178], [-3.145, -2.548, 3.178], [-3.145, -4.514, 3.178], [-6.291, -2.548, 3.178], [-6.291, -4.514, 3.178], [-3.145, -5.086, 4.994], [-3.145, -6.978, 4.994], [-6.291, -5.086, 4.994], [-6.291, -6.978, 4.994], [-3.145, -10.184, 4.994], [-6.291, -1.881, 4.994], [-6.291, -10.184, 4.994], [-3.145, -1.881, 4.994], [-4.718, -7.641, 5.91], [-4.716, -9.604, 5.898], [-7.863, -7.637, 5.916], [-7.864, -9.6, 5.892], [-1.573, -2.55, 5.892], [-1.575, -4.512, 5.904], [-4.715, -2.55, 5.889], [-4.716, -4.511, 5.9], [-4.718, 0.02, 7.692], [-1.56, 0.019, 7.704], [-4.713, -5.089, 7.713], [-7.866, -5.091, 7.72], [-4.7, -1.878, 7.699], [-1.561, -1.878, 7.707], [-4.718, -6.981, 7.739], [-7.86, -6.982, 7.755], [-6.29, -9.588, 8.586], [-6.272, -2.564, 8.583], [-3.133, -9.583, 8.614], [-3.131, -2.566, 8.6], [-6.29, -4.524, 8.603], [-3.145, -4.521, 8.634], [-6.281, -7.629, 8.676], [-3.151, -7.624, 8.669], [-3.153, 0.02, 10.349], [-6.262, 0.022, 10.404], [-6.232, -1.835, 10.359], [-3.106, -1.854, 10.407], [-6.256, -5.102, 10.424], [-3.19, -5.069, 10.485], [-3.184, -6.972, 10.514], [-6.261, -7.002, 10.544], [-4.715, -9.68, 11.266], [-4.684, -2.525, 11.258], [-1.554, -4.462, 11.244], [-7.853, -9.574, 11.322], [-4.757, -4.423, 11.254], [-1.484, -2.434, 11.325], [-7.892, -7.556, 11.461], [-4.703, -7.672, 11.564], [-1.943, -0.257, 12.862], [-7.401, -9.936, 13.026], [-7.481, -4.398, 12.984], [-5.133, -3.705, 13.23], [-3.091, -3.006, 13.716], [-1.08, -2.139, 13.722], [-7.743, -7.334, 13.911], [-3.694, -8.151, 13.989], [-5.822, -8.734, 14.163], [-6.24, -5.737, 14.226], [-5.264, -1.494, 14.254], [-4.041, -5.15, 14.551], [-8.372, -9.41, 15.085], [-1.034, -0.197, 15.208], [-6.348, -3.731, 15.266], [-2.983, -6.777, 15.659], [-5.2, -7.137, 15.621], [-4.246, -3.037, 15.605], [-7.258, -5.909, 16.234], [-6.292, -9.308, 16.265], [-2.054, -2.432, 15.883], [-4.111, -1.271, 17.021], [-3.156, -4.705, 16.883], [-8.29, -8.125, 17.148], [-1.926, -0.69, 17.309], [-7.363, -3.928, 17.258], [-6.204, -7.471, 17.564], [-5.195, -3.416, 17.68], [-4.052, -6.861, 17.876], [-6.149, -0.07, 17.9], [-5.134, -9.03, 18.74], [-0.878, -2.212, 18.738], [-6.284, -5.512, 18.613], [-3.004, -8.413, 19.153], [-5.032, -1.634, 19.145], [-4.16, -4.915, 19.011], [-2.897, -1.038, 19.507], [-2.058, -4.323, 19.24], [-7.198, -7.668, 19.582], [-3.065, -6.489, 20.373], [-8.292, -9.942, 20.506], [-3.953, -3.148, 20.525], [-7.274, -5.645, 20.66], [-6.156, -9.31, 20.728], [-1.771, -2.732, 20.799], [-4.021, -8.647, 21.212], [-5.98, -1.941, 21.299], [-5.067, -5.246, 21.151]]}}, {"contact_face": "(311)", "contact_strains_percent": [-3.4, -5.6], "area_angstrom2": 64.1, "formula": "Al36Co21Ga40N76Si46", "electron_barrier_eV": 1.32, "hole_barrier_eV": 2.86, "interface_energy_J_per_m2": 2.12, "rough_electron_barrier_at_the_opposite_face_eV": 1.21, "k_mesh": [4, 4, 1], "largest_force_eV_per_angstrom": 0.101, "relaxation_settled": true, "thickest_mixed_layer_angstrom": 0.0, "contact_atoms": 67, "contact_atoms_over_3.6_angstrom_from_the_semiconductors": 41, "structure_from_the_learned_potential": {"lattice_angstrom": [[-6.291, 0.0, 0.0], [-3.145, -10.195, 0.0], [-1.094, 3.459, 39.215]], "species": ["Si", "Si", "Si", "Co", "Co", "Si", "Si", "Si", "Co", "Si", "Si", "Co", "Co", "Co", "Si", "Si", "Si", "Si", "Si", "N", "Ga", "N", "N", "Ga", "Ga", "Ga", "N", "Al", "N", "N", "Al", "N", "N", "Al", "Al", "N", "N", "N", "Ga", "Ga", "N", "Ga", "Ga", "Al", "Al", "N", "N", "N", "Al", "Al", "N", "N", "N", "N", "N", "Ga", "Ga", "Ga", "Ga", "Al", "N", "Al", "N", "Al", "N", "Al", "N", "Ga", "N", "Ga", "N", "Ga", "N", "Ga", "N", "Al", "N", "Al", "N", "Al", "N", "Al", "N", "Ga", "N", "Ga", "N", "Ga", "N", "Ga", "N", "Al", "N", "Al", "N", "Al", "N", "Al", "N", "Ga", "N", "Ga", "N", "Ga", "N", "Ga", "N", "Al", "N", "Al", "N", "Al", "N", "Al", "N", "Ga", "N", "Ga", "N", "Ga", "N", "Ga", "N", "Al", "N", "Al", "N", "Al", "N", "Al", "N", "Ga", "N", "Ga", "N", "Ga", "N", "Ga", "N", "Al", "Al", "Al", "Al", "N", "N", "N", "N", "N", "N", "Ga", "N", "Ga", "N", "Ga", "Ga", "Al", "Al", "Al", "N", "Al", "N", "N", "N", "N", "N", "N", "N", "Ga", "Ga", "Ga", "Ga", "Si", "Si", "Si", "Si", "Si", "Si", "Si", "Co", "Co", "Co", "Si", "Si", "Co", "Si", "Si", "Co", "Si", "Co", "Si", "Si", "Si", "Si", "Si", "Si", "Co", "Co", "Co", "Si", "Si", "Si", "Si", "Si", "Si", "Co", "Co", "Co", "Si", "Si", "Si", "Si", "Si", "Si", "Co", "Co", "Co", "Si", "Si", "Si"], "cartesian_positions_angstrom": [[-7.174, -3.937, -17.085], [-6.078, -7.354, -16.932], [-1.952, -0.525, -16.922], [-3.028, -4.447, -16.698], [-8.17, -8.19, -16.502], [-6.174, -1.822, -16.344], [-5.145, -5.125, -16.336], [-4.095, -8.654, -16.149], [-4.209, -0.657, -16.195], [-3.074, -6.458, -15.777], [-4.066, -2.81, -15.527], [-0.561, -0.357, -14.921], [-6.217, -3.639, -14.962], [-4.987, -6.912, -14.86], [-7.345, -7.004, -14.738], [-1.932, -4.656, -14.656], [-2.663, -0.618, -14.477], [-7.929, -9.478, -14.311], [-4.739, -5.014, -13.81], [-3.017, -9.577, -13.226], [-3.36, -7.639, -13.215], [-6.498, -9.751, -13.191], [-3.102, -4.565, -13.185], [-6.455, -2.257, -13.167], [-3.103, -2.597, -13.132], [-5.992, -7.828, -13.012], [-5.98, -4.249, -12.948], [-9.43, -10.136, -11.389], [-3.142, -7.011, -11.39], [-6.321, -1.818, -11.345], [-3.2, -0.057, -11.336], [-3.176, -1.941, -11.344], [-6.278, -7.0, -11.33], [-6.258, -5.091, -11.308], [-3.093, -5.135, -11.31], [-4.747, -9.615, -10.512], [-7.876, -9.618, -10.449], [-1.544, -4.526, -10.443], [-4.759, -2.595, -10.436], [-7.861, -7.666, -10.443], [-4.673, -4.552, -10.416], [-1.577, -2.564, -10.414], [-4.704, -7.653, -10.392], [-1.579, 0.005, -8.637], [-4.728, -0.004, -8.619], [-4.73, -1.898, -8.647], [-7.865, -6.99, -8.644], [-1.579, -1.887, -8.636], [-7.853, -5.099, -8.599], [-4.7, -5.1, -8.587], [-4.71, -6.992, -8.61], [-6.296, -9.62, -7.736], [-3.155, -9.619, -7.734], [-6.284, -4.517, -7.718], [-3.132, -4.516, -7.712], [-3.154, -2.553, -7.712], [-6.295, -7.657, -7.709], [-6.295, -2.553, -7.707], [-3.136, -7.657, -7.701], [-3.142, -5.089, -5.886], [-3.144, -6.983, -5.906], [-6.29, -5.09, -5.888], [-6.292, -6.984, -5.911], [-3.147, -10.187, -5.895], [-6.292, -1.885, -5.91], [-6.29, -10.187, -5.896], [-3.147, -1.885, -5.913], [-4.718, -7.645, -4.994], [-4.718, -9.611, -4.994], [-7.864, -7.645, -4.994], [-7.864, -9.611, -4.994], [-1.573, -2.548, -4.994], [-1.573, -4.514, -4.994], [-4.718, -2.548, -4.994], [-4.718, -4.514, -4.994], [-1.573, -5.086, -3.178], [-7.864, -6.978, -3.178], [-4.718, -5.086, -3.178], [-4.718, -6.978, -3.178], [-7.864, -10.184, -3.178], [-4.718, -1.881, -3.178], [-4.718, -10.184, -3.178], [-1.573, -1.881, -3.178], [-3.145, -7.645, -2.27], [-3.145, -9.611, -2.27], [-6.291, -7.645, -2.27], [-6.291, -9.611, -2.27], [-6.291, -2.548, -2.27], [-6.291, -4.514, -2.27], [-3.145, -2.548, -2.27], [-3.145, -4.514, -2.27], [-6.291, -5.086, -0.454], [-6.291, -6.978, -0.454], [-3.145, -5.086, -0.454], [-3.145, -6.978, -0.454], [-6.291, -10.184, -0.454], [-3.145, -1.881, -0.454], [-3.145, -10.184, -0.454], [-6.291, -1.881, -0.454], [-7.864, -7.645, 0.454], [-7.864, -9.611, 0.454], [-4.718, -7.645, 0.454], [-4.718, -9.611, 0.454], [-4.718, -2.548, 0.454], [-4.718, -4.514, 0.454], [-1.573, -2.548, 0.454], [-1.573, -4.514, 0.454], [-4.718, -5.086, 2.27], [-4.718, -6.978, 2.27], [-1.573, -5.086, 2.27], [-7.864, -6.978, 2.27], [-4.718, -10.184, 2.27], [-1.573, -1.881, 2.27], [-7.864, -10.184, 2.27], [-4.718, -1.881, 2.27], [-6.291, -7.645, 3.178], [-6.291, -9.611, 3.178], [-3.145, -7.645, 3.178], [-3.145, -9.611, 3.178], [-3.145, -2.548, 3.178], [-3.145, -4.514, 3.178], [-6.291, -2.548, 3.178], [-6.291, -4.514, 3.178], [-3.145, -5.086, 4.994], [-3.145, -6.978, 4.994], [-6.291, -5.086, 4.994], [-6.291, -6.978, 4.994], [-3.145, -10.184, 4.994], [-6.291, -1.881, 4.994], [-6.291, -10.184, 4.994], [-3.145, -1.881, 4.994], [-4.72, -7.639, 5.898], [-4.719, -9.604, 5.893], [-7.861, -7.638, 5.9], [-7.866, -9.604, 5.898], [-1.572, -2.548, 5.889], [-1.571, -4.512, 5.918], [-4.72, -2.547, 5.889], [-4.715, -4.511, 5.915], [-1.577, 0.012, 7.678], [-4.73, 0.014, 7.685], [-4.701, -5.094, 7.714], [-7.85, -5.092, 7.72], [-4.731, -1.883, 7.723], [-1.579, -1.885, 7.726], [-4.721, -6.98, 7.74], [-7.856, -6.979, 7.745], [-6.293, -9.594, 8.576], [-3.162, -9.603, 8.597], [-3.156, -2.566, 8.591], [-6.268, -4.525, 8.649], [-6.301, -2.558, 8.617], [-3.13, -4.52, 8.655], [-3.145, -7.636, 8.633], [-6.288, -7.632, 8.659], [-3.16, 0.015, 10.322], [-0.036, 0.005, 10.365], [-6.236, -5.113, 10.43], [-3.193, -1.876, 10.414], [-3.091, -5.088, 10.456], [-3.163, -6.967, 10.466], [-6.32, -1.877, 10.452], [-6.273, -6.996, 10.554], [-7.906, -9.522, 11.186], [-1.5, -4.46, 11.325], [-4.738, -9.696, 11.311], [-4.65, -4.478, 11.373], [-4.744, -2.465, 11.383], [-1.633, -2.406, 11.426], [-7.909, -7.534, 11.486], [-4.683, -7.671, 11.487], [-4.408, 0.011, 12.748], [-2.033, -0.239, 12.924], [-7.326, -4.255, 13.026], [-4.877, -4.655, 13.122], [-2.198, -6.68, 13.826], [-5.743, -1.764, 13.8], [-4.559, -7.363, 13.924], [-1.626, -2.274, 13.912], [-6.408, -5.862, 14.232], [-6.102, -8.974, 14.303], [-3.748, -3.022, 14.586], [-8.203, -9.607, 14.864], [-3.842, -5.369, 14.993], [-1.756, -4.332, 15.386], [-2.762, -0.744, 15.419], [-3.006, -7.879, 15.682], [-7.073, -7.477, 15.671], [-4.868, -1.442, 15.882], [-0.78, -2.014, 16.164], [-5.029, -8.747, 16.314], [-5.863, -5.352, 16.3], [-3.964, -6.547, 17.192], [-4.984, -3.213, 17.218], [-9.191, -9.99, 17.109], [-6.071, -7.179, 17.627], [-7.13, -3.895, 17.435], [-1.841, -0.453, 17.506], [-2.906, -4.463, 18.004], [-3.985, -1.039, 17.998], [-8.208, -7.804, 17.878], [-6.088, -9.091, 18.81], [-7.13, -5.686, 18.91], [-1.856, -2.312, 18.789], [-8.271, -9.634, 19.208], [-2.965, -6.333, 19.222], [-3.991, -2.955, 19.249], [-5.092, -6.926, 19.634], [-6.122, -3.557, 19.593], [-0.933, -0.148, 19.639], [-5.093, -1.367, 20.442], [-3.04, -8.125, 20.597], [-4.017, -4.822, 20.587], [-0.923, -2.066, 20.897], [-5.17, -8.771, 20.921], [-6.126, -5.405, 20.959], [-7.265, -9.368, 21.24], [-8.226, -6.009, 21.221], [-3.022, -2.66, 21.27]]}, "structure_relaxed_in_r2scan": {"lattice_angstrom": [[-6.291, 0.0, 0.0], [-3.145, -10.195, 0.0], [-1.062, 3.426, 39.204]], "species": ["Si", "Si", "Si", "Co", "Co", "Si", "Si", "Si", "Co", "Si", "Si", "Co", "Co", "Co", "Si", "Si", "Si", "Si", "Si", "N", "Ga", "N", "N", "Ga", "Ga", "Ga", "N", "Al", "N", "N", "Al", "N", "N", "Al", "Al", "N", "N", "N", "Ga", "Ga", "N", "Ga", "Ga", "Al", "Al", "N", "N", "N", "Al", "Al", "N", "N", "N", "N", "N", "Ga", "Ga", "Ga", "Ga", "Al", "N", "Al", "N", "Al", "N", "Al", "N", "Ga", "N", "Ga", "N", "Ga", "N", "Ga", "N", "Al", "N", "Al", "N", "Al", "N", "Al", "N", "Ga", "N", "Ga", "N", "Ga", "N", "Ga", "N", "Al", "N", "Al", "N", "Al", "N", "Al", "N", "Ga", "N", "Ga", "N", "Ga", "N", "Ga", "N", "Al", "N", "Al", "N", "Al", "N", "Al", "N", "Ga", "N", "Ga", "N", "Ga", "N", "Ga", "N", "Al", "N", "Al", "N", "Al", "N", "Al", "N", "Ga", "N", "Ga", "N", "Ga", "N", "Ga", "N", "Al", "Al", "Al", "Al", "N", "N", "N", "N", "N", "N", "Ga", "N", "Ga", "N", "Ga", "Ga", "Al", "Al", "Al", "N", "Al", "N", "N", "N", "N", "N", "N", "N", "Ga", "Ga", "Ga", "Ga", "Si", "Si", "Si", "Si", "Si", "Si", "Si", "Co", "Co", "Co", "Si", "Si", "Co", "Si", "Si", "Co", "Si", "Co", "Si", "Si", "Si", "Si", "Si", "Si", "Co", "Co", "Co", "Si", "Si", "Si", "Si", "Si", "Si", "Co", "Co", "Co", "Si", "Si", "Si", "Si", "Si", "Si", "Co", "Co", "Co", "Si", "Si", "Si"], "cartesian_positions_angstrom": [[-7.16, -3.907, -17.078], [-6.042, -7.321, -16.982], [-1.939, -0.505, -16.949], [-3.03, -4.432, -16.725], [-8.156, -8.122, -16.534], [-6.173, -1.788, -16.356], [-5.152, -5.109, -16.324], [-4.084, -8.635, -16.189], [-4.193, -0.646, -16.215], [-3.072, -6.422, -15.815], [-4.07, -2.796, -15.524], [-0.532, -0.302, -14.94], [-6.208, -3.611, -14.952], [-4.957, -6.89, -14.874], [-7.343, -6.985, -14.747], [-1.93, -4.646, -14.666], [-2.646, -0.561, -14.519], [-7.93, -9.483, -14.332], [-4.743, -4.978, -13.809], [-2.998, -9.554, -13.201], [-3.368, -7.618, -13.23], [-6.499, -9.719, -13.199], [-3.098, -4.538, -13.173], [-6.536, -2.239, -13.198], [-3.05, -2.554, -13.184], [-6.0, -7.775, -13.032], [-6.006, -4.276, -12.93], [-9.426, -10.126, -11.401], [-3.142, -6.997, -11.36], [-6.321, -1.807, -11.338], [-3.199, -0.042, -11.36], [-3.182, -1.925, -11.345], [-6.274, -6.993, -11.302], [-6.265, -5.086, -11.314], [-3.1, -5.117, -11.324], [-4.745, -9.608, -10.49], [-7.871, -9.608, -10.434], [-1.55, -4.512, -10.423], [-4.761, -2.583, -10.47], [-7.863, -7.659, -10.455], [-4.677, -4.535, -10.398], [-1.582, -2.55, -10.442], [-4.7, -7.647, -10.403], [-1.579, 0.006, -8.653], [-4.727, -0.003, -8.634], [-4.73, -1.897, -8.642], [-7.865, -6.988, -8.627], [-1.58, -1.888, -8.63], [-7.856, -5.094, -8.611], [-4.702, -5.094, -8.599], [-4.71, -6.99, -8.596], [-6.295, -9.618, -7.726], [-3.154, -9.617, -7.726], [-6.285, -4.515, -7.708], [-3.133, -4.513, -7.7], [-3.156, -2.552, -7.726], [-6.295, -7.656, -7.717], [-6.295, -2.552, -7.721], [-3.135, -7.656, -7.708], [-3.143, -5.089, -5.895], [-3.144, -6.984, -5.896], [-6.291, -5.09, -5.899], [-6.292, -6.986, -5.901], [-3.148, -10.188, -5.907], [-6.292, -1.887, -5.903], [-6.29, -10.188, -5.908], [-3.147, -1.887, -5.906], [-4.718, -7.645, -4.994], [-4.718, -9.611, -4.994], [-7.864, -7.645, -4.994], [-7.864, -9.611, -4.994], [-1.573, -2.548, -4.994], [-1.573, -4.514, -4.994], [-4.718, -2.548, -4.994], [-4.718, -4.514, -4.994], [-1.573, -5.086, -3.178], [-7.864, -6.978, -3.178], [-4.718, -5.086, -3.178], [-4.718, -6.978, -3.178], [-7.864, -10.184, -3.178], [-4.718, -1.881, -3.178], [-4.718, -10.184, -3.178], [-1.573, -1.881, -3.178], [-3.145, -7.645, -2.27], [-3.145, -9.611, -2.27], [-6.291, -7.645, -2.27], [-6.291, -9.611, -2.27], [-6.291, -2.548, -2.27], [-6.291, -4.514, -2.27], [-3.145, -2.548, -2.27], [-3.145, -4.514, -2.27], [-6.291, -5.086, -0.454], [-6.291, -6.978, -0.454], [-3.145, -5.086, -0.454], [-3.145, -6.978, -0.454], [-6.291, -10.184, -0.454], [-3.145, -1.881, -0.454], [-3.145, -10.184, -0.454], [-6.291, -1.881, -0.454], [-7.864, -7.645, 0.454], [-7.864, -9.611, 0.454], [-4.718, -7.645, 0.454], [-4.718, -9.611, 0.454], [-4.718, -2.548, 0.454], [-4.718, -4.514, 0.454], [-1.573, -2.548, 0.454], [-1.573, -4.514, 0.454], [-4.718, -5.086, 2.27], [-4.718, -6.978, 2.27], [-1.573, -5.086, 2.27], [-7.864, -6.978, 2.27], [-4.718, -10.184, 2.27], [-1.573, -1.881, 2.27], [-7.864, -10.184, 2.27], [-4.718, -1.881, 2.27], [-6.291, -7.645, 3.178], [-6.291, -9.611, 3.178], [-3.145, -7.645, 3.178], [-3.145, -9.611, 3.178], [-3.145, -2.548, 3.178], [-3.145, -4.514, 3.178], [-6.291, -2.548, 3.178], [-6.291, -4.514, 3.178], [-3.145, -5.086, 4.994], [-3.145, -6.978, 4.994], [-6.291, -5.086, 4.994], [-6.291, -6.978, 4.994], [-3.145, -10.184, 4.994], [-6.291, -1.881, 4.994], [-6.291, -10.184, 4.994], [-3.145, -1.881, 4.994], [-4.72, -7.639, 5.915], [-4.718, -9.602, 5.883], [-7.861, -7.638, 5.915], [-7.866, -9.601, 5.887], [-1.573, -2.548, 5.904], [-1.57, -4.51, 5.908], [-4.721, -2.547, 5.903], [-4.715, -4.509, 5.904], [-1.577, 0.018, 7.687], [-4.73, 0.021, 7.694], [-4.7, -5.087, 7.723], [-7.85, -5.084, 7.73], [-4.736, -1.878, 7.713], [-1.584, -1.882, 7.718], [-4.723, -6.976, 7.735], [-7.855, -6.974, 7.737], [-6.293, -9.584, 8.564], [-3.16, -9.591, 8.583], [-3.164, -2.552, 8.619], [-6.265, -4.514, 8.637], [-6.304, -2.548, 8.641], [-3.13, -4.507, 8.642], [-3.144, -7.628, 8.654], [-6.291, -7.624, 8.686], [-3.162, 0.039, 10.338], [-0.032, 0.024, 10.377], [-6.227, -5.103, 10.443], [-3.217, -1.854, 10.412], [-3.091, -5.075, 10.468], [-3.162, -6.953, 10.454], [-6.336, -1.858, 10.437], [-6.28, -6.982, 10.54], [-7.898, -9.497, 11.17], [-1.497, -4.443, 11.297], [-4.735, -9.656, 11.284], [-4.644, -4.462, 11.368], [-4.764, -2.44, 11.424], [-1.658, -2.388, 11.435], [-7.915, -7.506, 11.531], [-4.684, -7.641, 11.511], [-4.403, 0.026, 12.755], [-2.034, -0.203, 12.93], [-7.327, -4.255, 13.011], [-4.881, -4.655, 13.148], [-2.266, -6.615, 13.858], [-5.747, -1.81, 13.739], [-4.615, -7.37, 13.928], [-1.65, -2.297, 13.873], [-6.451, -5.871, 14.212], [-6.107, -8.997, 14.326], [-3.734, -3.017, 14.56], [-8.247, -9.585, 14.825], [-3.846, -5.324, 15.084], [-1.748, -4.318, 15.374], [-2.752, -0.756, 15.415], [-3.043, -7.857, 15.639], [-7.097, -7.498, 15.644], [-4.882, -1.446, 15.812], [-0.782, -2.019, 16.124], [-5.036, -8.764, 16.312], [-5.921, -5.393, 16.309], [-3.982, -6.579, 17.186], [-4.972, -3.234, 17.136], [-9.174, -9.995, 17.099], [-6.088, -7.207, 17.61], [-7.118, -3.874, 17.416], [-1.818, -0.482, 17.469], [-2.888, -4.474, 17.956], [-3.968, -1.061, 17.933], [-8.224, -7.82, 17.867], [-6.041, -9.116, 18.793], [-7.107, -5.686, 18.884], [-1.838, -2.311, 18.794], [-8.222, -9.663, 19.177], [-2.957, -6.312, 19.174], [-3.99, -2.967, 19.167], [-5.082, -6.957, 19.612], [-6.117, -3.572, 19.59], [-0.902, -0.175, 19.592], [-5.054, -1.373, 20.398], [-2.99, -8.132, 20.523], [-3.99, -4.811, 20.552], [-0.885, -2.051, 20.886], [-5.11, -8.804, 20.893], [-6.09, -5.431, 20.923], [-7.238, -9.377, 21.216], [-8.207, -6.03, 21.19], [-2.991, -2.668, 21.208]]}}], "notes_on_the_results": {"notes": ["the search could add or remove atoms at the chemical potentials given, as if from a reservoir, and the interface energy includes what that gained; had the two crystals been their only source, with pure elements left over or the alloy's proportions shifted, the same cells would give 2.20 J/m², or less if those elements reacted in turn"]}, "run_times": ["structure search with the learned potential PET-MAD, 2 runs (202 to 219 atoms): 1,295 to 1,305 s each on 16 vCPUs (AMD EPYC).", "r²SCAN relaxation in our DFT code, 2 runs (202 to 219 atoms): 203 to 291 s each on 16 vCPUs (AMD EPYC).", "r²SCAN single point in our DFT code (202 atoms): 1,757 s on 16 vCPUs (AMD EPYC).", "r²SCAN single point in our DFT code (219 atoms): 186 s on 16 vCPUs (AMD EPYC)."]}